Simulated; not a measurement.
{"formula": "V4Mn5Ru", "space_group": "P4/mmm", "property": "magnetic ground state among collinear orders", "method": {"name": "r²SCAN", "program": "dft", "known_error": "On metals of V to Ni other than oxides and halides in our tests, it told rightly whether a magnet has a net moment or is an antiferromagnet in 82 of 96, made strong magnets' net moments 14% too large on average, and gave moments to 13 of 22 that have no magnetic order. Its competing phases and elements may have used any of our builds. Put on one zero, their energies agreed within 0.13 meV per atom in nine of ten, but about one magnetic run in fifty ended in another state."}, "notes": ["The moments are spins alone, and a site's is that within a sphere whose radius is about 0.4 of its atom's shortest bond.", "A label such as V1 counts that element's sites, in the structure's order.", "The polarisation is averaged over about 0.1 eV.", "Moments that are too large can reverse the polarisation's sign, as they do in iron.", "In our tests r²SCAN made most magnetic metals' net moments too large, a few by over half. A weak moment can be several times too large, and even a large one may not be real.", "r²SCAN's large moments on V or Mn made several metals' volumes over 5% too large in our tests."], "caution": "Some of these results are doubtful; see the notes after them.", "values": {"magnetic_order": "ferrimagnetic", "kind_of_order_is_decided_in_this_method": true, "net_moment_μB_per_formula_unit": 4.17, "magnetisation_T": 0.36, "site_moments_μB": {"V1": -1.99, "V2": -2.05, "Mn1": 2.68, "Mn2": 2.67, "Mn3": 3.18, "Ru": -0.23}, "spin_polarisation_at_fermi_level_percent": 3, "list_of_orders": [{"order": "the ground state's order (spins opposed in all of the Mn2–V2 pairs at 2.58 Å, all of the Mn3–V2 pairs at 2.59 Å, none of the Mn1–Mn2 pairs at 2.98 Å and none of the Mn3–Mn3 pairs at 3.02 Å)", "energy_meV_per_magnetic_atom": 0}, {"order": "spins opposed in all of the Mn2–V2 pairs at 2.58 Å, all of the Mn3–V2 pairs at 2.59 Å, none of the Mn1–Mn2 pairs at 2.98 Å and all of the Mn3–Mn3 pairs at 3.02 Å", "energy_meV_per_magnetic_atom": 27}, {"order": "spins opposed in all of the Mn2–V2 pairs at 2.58 Å, half of the Mn3–V2 pairs at 2.59 Å, none of the Mn1–Mn2 pairs at 2.98 Å and all of the Mn3–Mn3 pairs at 3.02 Å (0.4 to 2.0 μB on V)", "energy_meV_per_magnetic_atom": 87}]}, "structure": {"cell": {"a": 2.992, "c": 14.934}, "sites": [["V", "2g", 0, 0, 0.0995], ["V", "2g", 0, 0, 0.2988], ["Mn", "1c", 0.5, 0.5, 0], ["Mn", "2h", 0.5, 0.5, 0.1996], ["Mn", "2h", 0.5, 0.5, 0.3988], ["Ru", "1b", 0, 0, 0.5]], "relaxed_in": "r²SCAN", "starting_structure": "a calculated one from the Alexandria database"}, "ground_state": {"method": "r²SCAN", "program": "dft", "energy_above_hull_meV_per_atom": 38}, "notes_on_the_results": {"notes": ["By their coarse meshes of k-points, the list's energies can be several meV off.", "Spins are opposed in all of the Mn2–V2 pairs at 2.58 Å and in all of the Mn1–V1 pairs at 2.58 Å.", "This is the lowest state found from 82 collinear starts. The list's distances and energies, per V or Mn atom, are from rougher runs with fewer k-points, on the structure relaxed from parallel spins. Some spins of a parallel start turned over by themselves, so there is no relaxed parallel state to compare with. The list leaves out further states, from +95 up."]}}